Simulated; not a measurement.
{"material": "amorphous Zr₇₆Ta₂₄ oxide", "family": "optical oxide films and glasses", "design": {"base": "Zr", "second": "Ta", "second_percent": 24, "third": null, "third_percent": 0, "fourth": null, "fourth_percent": 0}, "nominal_atomic_percent": {"O": 67.95, "Ta": 7.69, "Zr": 24.36}, "method": "The learned potential PET-MAD-S 1.6 cooled 6 melts of about 102 atoms (starting temperature 3500 to 4300 K) at 78 to 95 K/ps, with its pressure corrected to DFT's, to 45% of their starting temperature, and then to 300 K in a few ps. r²SCAN+rVV10 then relaxed each glass's atoms and volume at 0 K. Springs kept the hot anions from pairing. So fast a quench leaves more disorder than a real glass has, and the composition may really crystallise or unmix. VASP then calculated the cells in r²SCAN+rVV10 at one k-point, without spin. A cell counts as relaxed if no force is over 0.15 eV/Å. A learned potential proposes how the ions follow a strain or a field, and directions in which it slides are pinned. That can leave one cell's modulus a fifth too high. The moduli are Voigt's averages, an upper bound. Neighbours are counted within 1.32 times the cation's usual distance to its three nearest anions, and their means are over the cations. The mean bond length averages each kind of bond's median. The formation energy is from the elements' crystals and molecules, whose runs had their own cutoff and k-meshes, with no correction. The electrons' responses are plain r²SCAN's. The spectrum is of independent electrons on a finer mesh, with the empty bands raised by HSE06's shift. Tauc's line is fitted where α is 30,000 to 200,000 per cm, and no gap is given where it ends well below the cells' lowest transitions. The index is at 633 nm, from ε∞ in a finite field, with that spectrum's dispersion.", "check_against_measurements": {"summary": "Against measurements on dense films and bulk glasses of oxides and oxynitrides, this method's mean error, and its root-mean-square error in a change, were: density 1% low and 5% (45 cases); Young's modulus 18% low and 21% (29 cases); index 1% high and 3% (34 cases); dielectric constant κ 3% low and 37% (76 cases); Tauc gap 13% low and 23% (31 cases, and 1 with no value). Over amorphous materials of all sorts, they were 1% high and 2% for 50 bond lengths, and 1% high and 13% for 53 coordination numbers. No formation energy or thermal conductivity was compared.", "properties": {"density": {"bar": "met", "least_change_taken_as_resolved": "12%"}, "Young's modulus": {"bar": "missed, with an error in a change of 21% (23% among films), against a bar of 11% and 64% for predicting no change", "least_change_taken_as_resolved": "26%"}, "refractive index": {"bar": "missed, with an error in a change of 4.1% among films, against a bar of 3.5% and 19% for predicting no change", "least_change_taken_as_resolved": "7%"}, "dielectric constant κ": {"bar": "missed, with an error in a change of 37% (45% among films), against a bar of 15% and 90% for predicting no change", "least_change_taken_as_resolved": "57%"}, "Tauc gap": {"bar": "missed, with an error in a change of 23%, against a bar of 9% and 39% for predicting no change", "least_change_taken_as_resolved": "26%"}, "mean bond length": {"bar": "missed, with an error in a change of 2.7% among films, against a bar of 2% and 22% for predicting no change", "least_change_taken_as_resolved": "4%"}, "mean coordination number": {"bar": "missed, with an error in a change of 13% (15% among films), against a bar of 10% and 69% for predicting no change", "least_change_taken_as_resolved": "17%"}}}, "known_limit": "In the comparison with measurements, five of nine films with much La or Zr had a calculated κ of 1.6 to 1.8 times the measured one, though two of LaLuO₃ had a third too little. So a rise in κ that comes from adding either may not be real.", "density_g_per_cm3": {"mean": 6.203, "standard_error": 0.032, "cells": 6}, "youngs_modulus_gpa": {"mean": 122.856, "standard_error": 4.48, "cells": 6}, "refractive_index": {"mean": 2.179, "standard_error": 0.007, "cells": 4}, "static_dielectric_constant": {"mean": 22.784, "standard_error": 1.042, "cells": 4}, "tauc_gap_ev": {"mean": 4.95, "standard_error": 0.03, "cells": 4}, "mean_coordination": {"mean": 6.401, "standard_error": 0.045, "cells": 6}, "mean_bond_length_angstrom": {"mean": 2.1, "standard_error": 0.002, "cells": 6}, "formation_energy_ev_per_atom": {"mean": -3.493, "standard_error": 0.005, "cells": 6}, "reuss_lower_bound_on_youngs_modulus_gpa": 112.739, "neighbours": {"O": {"Ta": {"number": 0.677, "median_distance_angstrom": 1.986}, "Zr": {"number": 2.34, "median_distance_angstrom": 2.133}}, "Ta": {"O": {"number": 5.896, "median_distance_angstrom": 1.986}}, "Zr": {"O": {"number": 6.564, "median_distance_angstrom": 2.133}}}, "spectrum": {"note": "Near and below the gap it includes the defect states that so fast a quench leaves.", "photon_energy_ev": [4.0, 4.5, 5.0, 5.5, 6.0, 6.5, 7.0, 7.5, 8.0], "epsilon_2": [0.0, 0.0, 0.056, 0.648, 2.218, 4.192, 5.581, 6.035, 5.849]}, "notes_on_the_results": {"remarks": ["HSE06's highest filled and lowest empty levels at Γ, which may be a defect's, lie 4.87, 4.85, 4.94, 4.92 eV apart in the cells. It puts the six levels on each side of the gap 1.09 eV further apart, on average, than r²SCAN does.", "Tauc's line is fitted to the cells' mean r²SCAN spectrum of independent electrons, raised by that much, where α is 30,000 to 200,000 cm⁻¹. α first reaches 10,000 cm⁻¹ at 5.10 eV and 100,000 cm⁻¹ at 5.65 eV.", "The cells' own indices are 2.175, 2.176, 2.165, 2.200, and those cells' mean density is 6.216 g/cm³."]}, "run_times": ["melt and quench on the learned potential PET-MAD-S 1.6 (with VASP's single points, to correct its pressure), 6 runs (100 to 103 atoms): 6,383 to 8,504 s each on 4 vCPUs (AMD EPYC).", "r²SCAN+rVV10 relaxation in VASP, 6 runs (100 to 103 atoms): 340 to 821 s each on 16 vCPUs (AMD EPYC, Intel Xeon).", "r²SCAN response to a field in VASP, 4 runs (100 to 103 atoms): 1,228 to 2,630 s each on 16 vCPUs (AMD EPYC, Intel Xeon).", "r²SCAN+rVV10 force constants in VASP, 4 runs (100 to 103 atoms): 494 to 911 s each on 16 vCPUs (AMD EPYC).", "r²SCAN+rVV10 elastic constants in VASP, 6 runs (100 to 103 atoms): 821 to 1,701 s each on 16 vCPUs (AMD EPYC).", "HSE06 levels in VASP, 4 runs (100 to 103 atoms): 215 to 351 s each on 16 vCPUs (AMD EPYC, Intel Xeon).", "r²SCAN optical spectrum in VASP, 4 runs (100 to 103 atoms): 633 to 1,221 s each on 16 vCPUs (AMD EPYC, Intel Xeon)."]}